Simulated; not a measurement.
{"property": "core-level binding energies and their shifts (XPS)", "surface": "Ru(0001), with a full layer of H in fcc hollows", "species": "SiMe2(NMe2)2 (bis(dimethylamino)dimethylsilane), adsorbed whole. No atom of it is within bonding distance of the surface, and it has no ordinary hydrogen bond.", "structure_from": "r²SCAN+rVV10 in our DFT code relaxed it, after a search with a learned potential. It's the lowest structure found in which the adsorbate stays whole, but the search also met a lower product of a reaction. In that functional it lies at -0.74 eV from the clean slab and the free adsorbate.", "series": ["Core levels after adsorption of SiMe2(NMe2)2 on Ru(0001), changing how the surface is ended"], "slab": "The slab was cut from the bulk crystal, with 4 atomic layers. The lowest 2 are held at the bulk's places. Here its cell has 64 Ru, 34 H, Si, 6 C and 2 N in all, on 1.01 nm², which makes 0.99 of the added species per nm².", "definition": "A binding energy is the energy that takes one electron out of that atom's core shell, with the other electrons relaxed and the nuclei held, as in the main line of an X-ray photoelectron spectrum (XPS). It counts from the Fermi level. For a shift from a gas, the clean face's work function is added. A shift is this line less the other, so that a positive one is a higher binding energy. Its initial-state part is the change in the depth of the shell's Kohn–Sham level without a hole, and its final-state part is the rest, which is negative where the hole is better screened. Satellites, multiplets and vibrations are left out.", "method": "Plane-wave PAW DFT in VASP 6.6.1, in r²SCAN, RPBE and PBEsol, all on that one structure, with a cutoff of 450 eV, real-space projectors, Gaussian smearing of 0.15 eV, a shifted 3×3 mesh, and the Coulomb kernel cut off across the vacuum. The PAW files are Ru, H, Si_GW, C and N_GW. Each energy is the difference of two self-consistent total energies, with and without the hole (ΔSCF). The hole is spherical and has no spin, and the rest of the core is frozen. The runs have no spin. The electron goes to the Fermi level. Our own classical correction, for a charge and its mirror image with the calculated dipole, takes out the repulsion of the hole's periodic images. Charges are Bader's, from critic2, and count the hole's own. They're only a rough guide to a shift, since a hole makes its atom's basin swell, and the border between two atoms of one element moves easily. So a species' gain of Bader electrons overstates what the hole draws from the slab, most of all where its atom is bonded to the surface. A bond here is a distance within about 0.4 Å of the sum of two covalent radii.", "scale": "The calculation gives only differences, so each functional is made to match one measured line of each element, which no shift depends on: Si 2p3/2 at 107.1 eV in SiH4 gas (our estimate from the 107.3 eV that Ozaki et al., 2016 give for Si 2p, which we take for the doublet's centre); N 1s at 405.52 eV in NH3 gas (as given by Jana and Herbert, 2023); C 1s at 290.84 eV in CH4 gas (as given by Wang and Chong, 2025); Ru 3d5/2 at 280 eV from the Fermi level in ruthenium (as given by the X-Ray Data Booklet).", "known_errors": "Our lab check was on faces of metals, clean and with atoms or small molecules. r²SCAN missed 19 measured shifts of the substrate's own top atoms by 0.07 eV on average, or 20% of their mean size (RPBE by 0.06 eV and PBEsol by 0.06 eV), and by 0.1 at most, and had the right sign in 15 of the 15 of 0.2 eV or more. It missed 34 binding energies by 0.20 eV on average, or 0.05% (RPBE by 0.26 eV and PBEsol by 0.27 eV), and by 0.7 at most. In a change of those from one species or surface to another it missed by 0.29 eV, or 23% of the changes' mean size. That met our own marks. It had no case like this one, with such a species on this sort of substrate, so these values' errors may be larger. On the molecules by which we chose the PAW files, r²SCAN's shifts differed on average from those of all-electron PySCF, whose whole core relaxes, by 0.18 eV for Si (7%; 6 molecules; 0.11 eV in the final-state part alone), 0.04 eV for N (1%; 8 molecules; 0.02 eV in the final-state part alone), 0.05 eV for C (1%; 10 molecules; 0.03 eV in the final-state part alone) and 0.34 eV for Ru (5%; 3 molecules; 0.07 eV in the final-state part alone). In tests on Al, Cu or Ru, a line moved by 0.02 eV on average and 0.07 at most with the holes twice as far apart, at the same coverage (6 holes, in PBEsol); by 0.01 eV on average and 0.02 at most with a finer k-mesh (6 holes, in PBEsol); by 0.04 eV on average and 0.14 at most with a cutoff of 600 eV and exact projectors (6 holes, in r²SCAN). At the top of a tall species the holes' distance moved one by 0.11 eV. No thicker slab of a metal was tested. No shift of a surface species from a free molecule was checked against measurements, and such a one also has the error of the face's vacuum level. The lines are for this coverage, and include the field of the species in the other cells. In three PBEsol tests outside metals, a quarter of the coverage moved a line by 0.14 to 0.37 eV, or 14 to 27% of the species' change to the vacuum level. A line also depends on its structure: bonds 0.02 Å shorter moved one molecule's Hf 4f by 0.22 eV.", "substrate": {"about": "Its own lines are of a hole in a supercell of 96 atoms of the bulk crystal, at the slab's calculated lattice. The scales' crystals have lattices of their own, so even a pure metal's line can differ a little from the one that sets its scale.", "binding_energy_eV": {"Ru 3d5/2": {"r²SCAN": 279.99, "RPBE": 280.0, "PBEsol": 279.99}}, "clean_face's_work_function_eV": {"r²SCAN": 5.0, "RPBE": 4.84, "PBEsol": 5.03}, "work_function_with_the_species_in_r²SCAN_eV": 4.18}, "lines": [{"line": "Si 2p3/2", "atom": "Si1", "which_is": "Si in SiMe2(NMe2)2 (which has no bond to the surface), bonded to 2 N and 2 C", "atoms_like_it_with_itself": 1, "bond_lengths_ang": {"N": [1.75, 1.76], "C": [1.86, 1.88]}, "height_over_the_clean_face's_outermost_heavy_atom_ang": 4.2, "doubt": "With a hole in every cell the work function is under 2 eV, so the species probably draws too many electrons. In one such test, putting the holes twice as far apart cut those by 30%, and the line by 0.11 eV.", "binding_energy_eV": {"r²SCAN": 100.69, "RPBE": 100.71, "PBEsol": 100.66}, "shifts": [{"from": "free SiMe2(NMe2)2's Si bonded to 2 N and 2 C", "eV": {"r²SCAN": -0.25, "RPBE": -0.31, "PBEsol": -0.22}, "initial-state_part_in_r²SCAN_eV": 1.15, "final-state_part_in_r²SCAN_eV": -1.4}], "in_r²SCAN": {"bader_charge_without_and_with_the_hole_e": [2.93, 2.44], "species'_gain_of_bader_electrons_with_the_hole": 0.27, "correction_for_the_hole's_images_already_included_eV": -0.29}}, {"line": "N 1s", "atom": "N2", "which_is": "N in SiMe2(NMe2)2 (which has no bond to the surface), bonded to 2 C and Si", "atoms_like_it_with_itself": 2, "bond_lengths_ang": {"C": [1.46, 1.46], "Si": [1.76]}, "height_over_the_clean_face's_outermost_heavy_atom_ang": 3.5, "doubt": "With a hole in every cell the work function is under 2 eV, so the species probably draws too many electrons. In one such test, putting the holes twice as far apart cut those by 30%, and the line by 0.11 eV.", "binding_energy_eV": {"r²SCAN": 398.12, "RPBE": 398.18, "PBEsol": 398.28}, "shifts": [{"from": "free SiMe2(NMe2)2's N bonded to 2 C and Si", "eV": {"r²SCAN": -0.53, "RPBE": -0.58, "PBEsol": -0.5}, "initial-state_part_in_r²SCAN_eV": 1.21, "final-state_part_in_r²SCAN_eV": -1.74}], "in_r²SCAN": {"bader_charge_without_and_with_the_hole_e": [-1.48, -1.31], "species'_gain_of_bader_electrons_with_the_hole": 0.27, "correction_for_the_hole's_images_already_included_eV": -0.2}}, {"line": "C 1s", "atom": "C3", "which_is": "C in SiMe2(NMe2)2 (which has no bond to the surface), bonded to 3 H and N", "atoms_like_it_with_itself": 4, "bond_lengths_ang": {"H": [1.09, 1.1, 1.1], "N": [1.46]}, "height_over_the_clean_face's_outermost_heavy_atom_ang": 3.6, "binding_energy_eV": {"r²SCAN": 285.26, "RPBE": 285.28, "PBEsol": 285.23}, "shifts": [{"from": "free SiMe2(NMe2)2's C bonded to 3 H and N", "eV": {"r²SCAN": -0.78, "RPBE": -0.84, "PBEsol": -0.76}, "initial-state_part_in_r²SCAN_eV": 0.88, "final-state_part_in_r²SCAN_eV": -1.66}], "in_r²SCAN": {"bader_charge_without_and_with_the_hole_e": [0.33, -0.76], "species'_gain_of_bader_electrons_with_the_hole": 0.27, "correction_for_the_hole's_images_already_included_eV": -0.17}}, {"line": "C 1s", "atom": "C4", "which_is": "C in SiMe2(NMe2)2 (which has no bond to the surface), bonded to 3 H and Si", "atoms_like_it_with_itself": 2, "bond_lengths_ang": {"H": [1.09, 1.09, 1.09], "Si": [1.88]}, "height_over_the_clean_face's_outermost_heavy_atom_ang": 6.0, "doubt": "With a hole in every cell the work function is under 2 eV, so the species probably draws too many electrons. In one such test, putting the holes twice as far apart cut those by 30%, and the line by 0.11 eV. The hole draws much of an electron from the slab, although its species has no bond to the surface. That state may be weak in a spectrum, whose main line would then lie higher.", "binding_energy_eV": {"r²SCAN": 284.66, "RPBE": 284.64, "PBEsol": 284.65}, "shifts": [{"from": "free SiMe2(NMe2)2's C bonded to 3 H and Si", "eV": {"r²SCAN": 0.09, "RPBE": -0.07, "PBEsol": 0.05}, "initial-state_part_in_r²SCAN_eV": 0.92, "final-state_part_in_r²SCAN_eV": -0.83}], "in_r²SCAN": {"bader_charge_without_and_with_the_hole_e": [-0.75, -1.38], "species'_gain_of_bader_electrons_with_the_hole": 0.47, "correction_for_the_hole's_images_already_included_eV": -0.27}}], "agreement_of_the_functionals": {"shifts_whose_sign_they_agree_on": 3, "shifts_whose_sign_they_disagree_on": 0, "other_shifts_within_0.1_eV_of_zero_in_one_or_more": 1, "their_mean_span": "0.10 eV, or 25% of the shifts' mean size"}, "structure": {"about": "In Å, with z along the outward normal. The atoms with lines are numbered, and the rest of the species and the slab's nearest atoms follow.", "cell_ang": [[10.788, 0.0, 0.0], [-5.394, 9.343, 0.0], [0.0, 0.0, 23.0]], "atoms": ["Si1 0.00 0.00 0.00", "N2 0.22 1.57 -0.76", "C3 -1.15 -2.40 -0.59", "C4 -0.45 0.27 1.80", "C 1.60 -0.94 -0.11", "H 2.40 -0.40 0.39", "H 1.51 -1.91 0.38", "H 1.91 -1.12 -1.14", "H -0.56 -0.68 2.32", "H -1.39 0.82 1.91", "H 0.32 0.85 2.32", "N -1.27 -0.95 -0.74", "C -2.65 -0.55 -0.50", "H -1.92 -2.89 -1.19", "H -0.19 -2.75 -0.94", "H -1.30 -2.73 0.45", "H -3.32 -1.07 -1.20", "H -2.79 0.52 -0.67", "H -2.99 -0.79 0.52", "C 1.54 2.16 -0.59", "C -0.80 2.58 -0.52", "H 1.75 2.44 0.46", "H 1.61 3.08 -1.18", "H 2.32 1.49 -0.94", "H -1.80 2.20 -0.74", "H -0.64 3.44 -1.19", "H -0.79 2.96 0.51", "H -5.09 -6.38 -3.21", "H -2.41 -1.74 -3.21", "H 3.00 -1.73 -3.20", "H 3.00 2.94 -3.20", "H -1.05 -4.07 -3.20", "H 0.32 -1.74 -3.20", "H 1.66 0.59 -3.20", "H -7.80 -6.40 -3.20", "H -3.74 0.62 -3.20", "H -6.45 -4.06 -3.19", "H -5.10 -1.73 -3.19", "H -1.09 0.63 -3.19", "H -3.75 -4.06 -3.19", "Ru -3.75 -0.95 -4.23", "Ru -6.45 -5.62 -4.23", "Ru 1.64 -0.95 -4.23", "Ru -2.40 -3.29 -4.23", "Ru -3.75 -5.62 -4.23", "H 4.35 0.61 -3.19", "H 1.65 -4.07 -3.19", "Ru 2.99 1.38 -4.23", "Ru 0.30 -3.28 -4.23", "Ru 0.29 1.39 -4.21", "Ru -1.05 -0.94 -4.21"]}, "run_times": ["the ground state of a slab in VASP, in PBEsol and then RPBE and then r²SCAN (107 atoms): 1,817 s on 16 vCPUs (AMD EPYC).", "a core hole of a slab in VASP, in PBEsol and then RPBE and then r²SCAN, 4 runs (107 atoms): 1,376 to 1,795 s each on 16 vCPUs (AMD EPYC, Intel Xeon)."]}